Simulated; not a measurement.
{"formula": "Be4B", "space_group": "P4/nmm", "property": "relaxed structure and ground state", "method": {"name": "BEEF-vdW", "program": "VASP 6.6.1", "in_general": "The crystal is relaxed with density functional theory in VASP, a plane-wave PAW code, using BEEF-vdW, a nonlocal van der Waals functional that was trained on molecules, solids and surfaces, with spin. DFT starts from a learned potential's guess (PET-MAD or PET-OMat) where that lies near the starting structure, and from the starting structure too where the guess goes far. A few collinear magnetic orders are tried wherever a moment survives, and the relaxation keeps the starting symmetry unless such an order lowers it. All this is at 0 K, for perfectly ordered crystals, without zero-point energy, spin–orbit coupling or a Hubbard U. VASP gives the energies, forces and stresses, and our own optimiser moves the atoms and the cell, with the stress corrected for the finite cutoff."}, "structure": {"origin_choice": 2, "cell": {"a": 3.342, "c": 7.022}, "sites": [["Be", "2a", 0.75, 0.25, 0], ["Be", "2c", 0.25, 0.25, 0.4826], ["Be", "4f", 0.75, 0.25, 0.3039], ["B", "2c", 0.25, 0.25, 0.1677]], "relaxed_in": "BEEF-vdW", "starting_structure": "a measured one from the Crystallography Open Database", "before_relaxation": {"space_group": "P4/nmm", "origin_choice": 2, "cell": {"a": 3.369, "c": 7.05}, "sites": [["Be", "2a", 0.75, 0.25, 0], ["Be", "2c", 0.25, 0.25, 0.481], ["Be", "4f", 0.75, 0.25, 0.304], ["B", "2c", 0.25, 0.25, 0.169]]}}, "values": {"volume_Å3_per_atom": 7.84, "density_g_per_cm3": 1.98, "formation_energy_eV_per_atom": -0.008, "band_gap_eV": 0.0, "magnetic_order": "none"}, "measured": ["Measured at an unlisted temperature: a = 3.369 Å and c = 7.050 Å (Becher and Schäfer, Zeitschrift für anorganische und allgemeine Chemie, 1962; COD 1511458). The relaxed volume is 2.0% smaller. In the measured cell, the relaxed fractional coordinates put every atom within 0.02 Å of its measured place."], "notes_on_the_results": {"notes": ["Relaxed Be₄B: space group P4/nmm, 10 atoms in the primitive cell, 7.84 Å³ per atom, 1.98 g/cm³", "Neighbours: Be1 has 4 B at 2.04 Å and 6 Be (2 at 2.13 and 4 at 2.36 Å) [BeB₄ tetrahedron]. Be2 has 12 Be (4 at 2.09, 4 at 2.25 and 4 at 2.38 Å) and 1 B at 2.21 Å. Be3 has 2 B at 1.93 Å and 9 Be at 2.09 to 2.36 Å. B has 9 Be (4 at 1.93, 4 at 2.04 and 1 at 2.21 Å).", "Formation energy: −0.008 eV per atom, from hcp Be (space group P6_3/mmc) and α-rhombohedral B (space group R-3m).", "Magnetism: no moments survive from a start with parallel spins.", "Band gap (BEEF-vdW): none, so it is a metal. The density of states at the Fermi level, averaged over about 0.1 eV, is 0.09 per eV per atom."]}, "run_times": {"this_calculation": ["VASP, BEEF-vdW single point, 2 runs (10 atoms): 18 s (64 k-points, spin-polarised, light settings) and 35 s (576 k-points) on 16 vCPUs (AMD EPYC).", "The learned potential PET-OMat, finite-difference Hessian to precondition DFT's relaxation, 2 runs (10 atoms): 11 to 12 s each on 4 vCPUs (AMD EPYC).", "VASP, BEEF-vdW relaxation, 2 runs (10 atoms): 79 s (216 k-points, 5 steps) and 1.9 min (576 k-points, 4 steps) on 16 vCPUs (AMD EPYC).", "VASP, BEEF-vdW single point with band energies (10 atoms, 576 k-points, bands at 148 k-points): 48 s on 16 vCPUs (AMD EPYC).", "Together these used 80 vCPU-minutes."]}}